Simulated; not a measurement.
{"subject": "Diffusion of one Ag adatom on Mo(110) under 1.5% of biaxial tension", "series": ["Adatoms on Mo(110) under 1.5% of biaxial tension, in which the adatom changes", "Ag adatoms on Mo(110), under strain, in which the biaxial strain changes"], "substrate": "The cell has Mo₆₄ and one adatom, in 11.05 × 11.05 Å at 109°, and is 22.2 Å high. It was cut from the bcc crystal (a = 3.143 Å in r²SCAN+rVV10), with close-packed rows along x, and its lowest 32 atoms are held. The clean slab was relaxed in each semilocal method, also from one random shake, which found nothing lower by over 0.02 eV. No other reconstruction was tried, whatever the real face does.", "method": {"r²SCAN+rVV10": "Plane-wave PAW in the DFT code, with a cutoff of 450 eV (the middle of a smooth one), 3 × 3 k-points centred on Γ, Gaussian smearing of 0.15 eV extrapolated to zero, and a dipole correction. Sites and saddles were run without spin, unless a test of each found a lower magnetic state. Each site and saddle is converged to 0.03 eV/Å on DFT's own forces, and each saddle's DFT curvature along its path is negative or nearly zero, unless a doubt says otherwise. Forces had an SCF tolerance of 1e-6 eV an atom, which is looser than the default. Each energy had the default, and the program's search for lower electronic states.", "PBEsol": "Converged in the same way at its own lattice constant (-0.4%), with a cutoff of 420 eV. Its points began at r²SCAN+rVV10's, and it had no search of its own for other sites or paths.", "RPBE": "Converged in the same way at its own lattice constant (+1.0%), with a cutoff of 420 eV. Its points began at r²SCAN+rVV10's, and it had no search of its own for other sites or paths.", "search": "The learned potential PET-MAD-S v1.6.0 and then PET-OMat-S v1.0.0, corrected to this case's 10 r²SCAN+rVV10 points, proposed the structures. From 6 unlike places it found 1 site and traced 2 paths between sites, and 6 exchanges with one surface atom, of which DFT followed the lowest if it came within about 0.6 eV of the hops. Every energy here is DFT's, but which sites a saddle joins, and the stability of each point in other directions, rest on that corrected potential. An exchange that DFT didn't follow can still end far below the adatom's lowest site.", "left_out": "The energies have no zero-point or thermal part, and no spin–orbit coupling. The cell is neutral, and the surface has no defects but those named."}, "known_errors": ["No measurement on a strained, capped, alloyed or partly covered metal was compared. Against 87 measured barriers on flat faces, mostly of metals, r²SCAN+rVV10's median error is 26% (0.08 eV), more often too high than too low, which misses our mark of 20%. Between cases that share an adatom or a substrate and differ by over 0.1 eV, it has the right order in 169 of 186 pairs, with a mean error of 47% of the mean difference. The measurements have errors too, and those of different laboratories sometimes differ severalfold. On the 67 that all three have, the median errors are 25% in r²SCAN+rVV10, 26% in PBEsol and 19% in RPBE.", "Against 26 measured adsorption energies of metal atoms, nearly all on metals, r²SCAN+rVV10's median error is 26% (0.53 eV; always guessing the measured median gives 15%), and it binds too strongly in 21. That misses our mark of 10%.", "A harder search from other starts, begun on another potential, was made for 24 random cases of this sort. It changed none of 31 barriers by over 0.03 eV, and 2 more had a value in only one of the searches. Rearranged structures are only met by chance, and it met one over 0.1 eV below the usual search's lowest in 1 of those cases. In one its lowest site was 1.6 eV (20%) higher.", "In 15 random cases on flat metals, two more layers with a finer k-mesh and more vacuum changed barriers by a mean of 0.01 eV (2% of their mean size) and at most 0.03 eV, and adsorption energies by a mean of 0.04 eV (1% or less of their mean size) and at most 0.14 eV. In 1 case the larger cell gave no barrier. In one more the two cells' lowest sites were unlike structures, 2.8 eV apart.", "In 11 random cases on flat metals, a wider cell changed barriers by a mean of 0.01 eV (3% of their mean size) and at most 0.07 eV, and adsorption energies by a mean of 0.04 eV (1% of their mean size) and at most 0.11 eV. In one more the two cells' lowest sites were unlike structures, 1.1 eV apart."], "meanings": "An adsorption energy is from the clean slab and the free atom, and is negative where the atom binds. A barrier for hopping is the highest saddle on the lowest route that was found from the adatom's lowest site to a copy of it, less that site's energy. A structure counts as rearranged, and not as a site, if an atom of the slab has left its place, or if the adatom lies over 2 Å below where it would touch the slab from above (by covalent radii).", "energies_eV": {"barrier for hopping, in the easiest direction": {"r²SCAN+rVV10": 0.19, "PBEsol": 0.196, "RPBE": 0.139}, "adsorption energy": {"r²SCAN+rVV10": -3.061, "PBEsol": -3.038, "RPBE": -2.245}}, "agreement_between_methods": ["The barrier for hopping spans 0.057 eV among these 3 methods, or 33% of their mean size.", "The adsorption energy spans 0.816 eV among these 3 methods, or 29% of their mean size.", "They agree on the sign of each energy that more than one of them gives."], "rates_per_second": {"about": "At 25, 100, 250 and 400 °C, for crossing one copy of that saddle from the site that its barrier counts from, by transition-state theory with no tunnelling or recrossing. Every method takes r²SCAN+rVV10's prefactors, which treat the adatom alone, on a held slab, as a quantum harmonic oscillator. The prefactors haven't been checked against measurements, and an error of 0.1 eV in a barrier changes a rate 49-fold at 25 °C and 5.6-fold at 400 °C.", "hopping, in the easiest direction": {"prefactor": "6.3e11, 6.3e11, 6.3e11, 6.3e11 (from vibrations of 0.6, 2.2 and 3.8 THz at the site, and 2.0 and 3.9 THz across the saddle)", "note": "The barrier is under 3 kT from 400 °C in RPBE. The motion is then no longer by separate hops, and the rate is only a scale.", "r²SCAN+rVV10": "3.9e8, 1.7e9, 9.3e9, 2.4e10", "PBEsol": "3.1e8, 1.4e9, 8.2e9, 2.1e10", "RPBE": "2.8e9, 8.4e9, 2.9e10, 5.7e10", "fastest_over_slowest": "9.2, 5.9, 3.5, 2.7"}}, "routes_in_r²SCAN+rVV10": {"barrier for hopping, in the easiest direction": "Routes of this height span the whole plane. On the corrected potential one of them has 1 move, of 2.8 Å, and advances by (0.9, -2.6) Å."}, "sites_and_saddles_in_r²SCAN+rVV10": {"lowest site": {"place": "a long bridge (the lattice's own site)", "nearest_neighbours_A": "2 Mo at 2.74, 1 Mo at 3.05, 1 Mo at 3.15", "height_over_the_clean_slab's_outermost_atom_A": 2.17, "most_displaced_atom_of_the_slab": "Mo, by 0.05 Å", "adatom's_Bader_charge_e": -0.27, "adatom's_Hirshfeld_moment_muB": 0.0, "change_in_the_work_function_eV": -0.25, "atoms_around_the_adatom_A": "Ag 0.00 0.00 0.00; Mo 1.01 1.30 -2.19; Mo -0.89 -1.38 -2.19; Mo -1.79 1.26 -2.13; Mo 1.89 -1.34 -2.13; Mo 0.06 -0.04 -4.26"}, "saddle of the hop": {"energy_over_the_lowest_site_eV": 0.19, "place": "a short bridge", "nearest_neighbours_A": "2 Mo at 2.70", "height_over_the_clean_slab's_outermost_atom_A": 2.26, "most_displaced_atom_of_the_slab": "Mo, by 0.07 Å", "adatom's_Bader_charge_e": -0.23, "adatom's_Hirshfeld_moment_muB": 0.0, "change_in_the_work_function_eV": -0.28, "adatom's_rough_share_of_the_motion_along_the_path": 0.98, "atoms_around_the_adatom_A": "Ag 0.00 0.00 0.00; Mo -0.49 1.36 -2.28; Mo 0.50 -1.36 -2.28; Mo -2.29 -1.28 -2.25; Mo 2.30 1.28 -2.25; Mo -3.22 1.30 -2.24; Mo 3.23 -1.30 -2.24"}}, "clean_surface": {"work_function_eV": {"r²SCAN+rVV10": 4.68, "PBEsol": 4.66, "RPBE": 4.38}, "top_layer's_d_band_centre_from_the_Fermi_level_eV": {"r²SCAN+rVV10": {"Mo": -0.2}}}, "free_atom": {"moment_muB": {"r²SCAN+rVV10": 1.0, "PBEsol": 1.0, "RPBE": 1.0}}, "run_times": ["r²SCAN+rVV10 relaxation of a bulk metal in the DFT code (1 atoms): 9 s on 8 vCPUs (AMD EPYC).", "r²SCAN+rVV10 relaxation of a clean slab (64 atoms): 435 s on 16 vCPUs (AMD EPYC).", "search for sites and paths on the learned potential PET-MAD-S v1.6.0 (65 atoms): 103 s on 8 vCPUs (Intel Xeon).", "r²SCAN+rVV10 single points that steer the search in the DFT code, 2 runs (65 atoms): 10 to 16 s each on one H100.", "search for sites and paths on the learned potential PET-OMat-S v1.0.0, corrected to the DFT points so far, 2 runs (65 atoms): 159 to 228 s each on 8 vCPUs (AMD EPYC, Intel Xeon).", "r²SCAN+rVV10 points that settle a minimum, and its search for lower states, in the DFT code (65 atoms): 46 s on one H100.", "r²SCAN+rVV10 points that settle a saddle, and its search for lower states, in the DFT code (65 atoms): 42 s on one H100.", "r²SCAN+rVV10 single point of a clean slab, with the search for lower states, in the DFT code (64 atoms): 434 s on 16 vCPUs (AMD EPYC).", "r²SCAN+rVV10 states of a free atom in the DFT code (1 atoms): 28 s on 8 vCPUs (AMD EPYC).", "r²SCAN+rVV10 single points for the adatom's vibrations in the DFT code, 2 runs (65 atoms): 21 to 23 s each on one H100.", "PBEsol relaxation of a bulk metal in the DFT code (1 atoms): 7 s on 8 vCPUs (AMD EPYC).", "PBEsol relaxation of a clean slab, 2 runs (64 atoms): 27 to 379 s each on 16 vCPUs (AMD EPYC).", "PBEsol single point of a clean slab, with the search for lower states, in the DFT code (64 atoms): 327 s on 16 vCPUs (AMD EPYC).", "PBEsol states of a free atom in the DFT code (1 atoms): 9 s on 8 vCPUs (AMD EPYC).", "PBEsol points that settle a minimum, and its search for lower states, in the DFT code (65 atoms): 27 s on one H100.", "PBEsol points that settle a saddle, and its search for lower states, in the DFT code (65 atoms): 30 s on one H100.", "RPBE relaxation of a bulk metal in the DFT code (1 atoms): 7 s on 8 vCPUs (AMD EPYC).", "RPBE relaxation of a clean slab, 2 runs (64 atoms): 21 to 336 s each on 16 vCPUs (AMD EPYC).", "RPBE single point of a clean slab, with the search for lower states, in the DFT code (64 atoms): 323 s on 16 vCPUs (AMD EPYC).", "RPBE states of a free atom in the DFT code (1 atoms): 10 s on 8 vCPUs (AMD EPYC).", "RPBE points that settle a minimum, and its search for lower states, in the DFT code (65 atoms): 28 s on one H100.", "RPBE points that settle a saddle, and its search for lower states, in the DFT code (65 atoms): 32 s on one H100."]}